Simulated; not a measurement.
{"formula": "Na2YPuO6", "space_group": "R3", "property": "altermagnetism and spin splitting", "method": {"name": "r²SCAN+U (U = 1 eV on Pu)", "program": "dft", "known_error": "Its classing of a given order agreed with a second analysis for all 137 antiferromagnets in our tests, so it is as sure as the calculated order and structure."}, "notes": ["The values leave out spin–orbit coupling.", "The remaining notes are on the crystal's structure and ground state.", "The moments on plutonium are the spins alone, without the orbital moment, which opposes the spin and is usually as large or larger. The real moments on plutonium, and their order, may be quite different, or they may vanish.", "With spin–orbit coupling a gap in r²SCAN+U is usually too narrow, so it needn't be nearer the real one than the gap without.", "r²SCAN+U can choose the wrong magnetic order, or give one to a crystal that really has none."], "structure": {"cell": {"a": 5.742, "c": 14.464}, "sites": [["Na", "3a", 0, 0, 0], ["Na", "3a", 0, 0, 0.499], ["Y", "3a", 0, 0, 0.2316], ["Pu", "3a", 0, 0, 0.729], ["O", "9b", 0.0165, 0.4135, 0.4721], ["O", "9b", 0.084, 0.722, 0.3138]], "relaxed_in": "r²SCAN+U (U = 1 eV on Pu)", "starting_structure": "a calculated one from the Alexandria database"}, "values": {"is_altermagnet": false, "largest_spin_moment_within_a_sphere_μB": 1.25}, "ground_state": {"method": "r²SCAN+U", "program": "dft", "energy_above_hull_meV_per_atom": 49, "magnetic_order": "antiferromagnetic"}, "notes_on_the_results": {"notes": ["In the calculated order, spins are parallel out to 5.74 Å, and opposed in all of the Pu–Pu pairs at 5.85 Å and in all at 8.20 Å. The real crystal's pattern can be another.", "It isn't an altermagnet, since a translation takes one spin's atoms to the other's, which makes the two spins' bands the same at every k-point. None of the orders that were searched is one."]}}